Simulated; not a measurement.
{"formula": "In7AlAs8", "space_group": "F-43m", "property": "core-level shift in X-ray photoemission", "of": {"line": "As 3d", "reference": "arsenic, in space group 166"}, "method": {"name": "r²SCAN without spin–orbit coupling, with a core electron taken out of one atom in a supercell of 64 atoms, and the valence electrons relaxed (ΔSCF). Our own script subtracts the reference crystal's result", "program": "VASP 6.6.1, with our DFT code and pydefect 0.10.1 for a charged supercell's images", "known_error": "In our tests on 31 lines of mostly covalent crystals with a gap and no oxygen or halogen, it missed the measured shifts by 0.3 eV on average, usually too high, and by about 0.9 in diamond, AlN and ZnS, while in ionic oxides most shifts were about 1 eV too high."}, "notes": ["The hole leaves the supercell charged. The screening part includes a correction of +0.14 eV for its periodic images, with the electrons' permittivity of 12.0 that our DFT code gives in r²SCAN.", "Counted from the valence band's top, as the known error's measurements of such crystals are too, a shift tells as much of that top as of the atom's charge. Counted from the Fermi level, as most spectra are, the line would lie higher by up to that top's real distance from the conduction band. The top is r²SCAN's, whose error differs between kinds of state, so a small shift between two crystals with unlike tops may be the functional's.", "The sites of As are numbered as the structure lists them, and a value without a site is the mean over its atoms.", "A positive shift is a higher binding energy than the reference's. The initial-state part is from the level's depth in the ground state, and the screening part is positive where the hole is screened less well than in the reference. Satellites, vibrations and surfaces are left out.", "The level's depth is from the crystal's own cell, and the screening part from two runs of the supercell with the same settings, with the hole and without. There the hole's atom is a species of its own, and the others may have softer PAW files.", "The reference was calculated at its measured structure."], "caution": "Some of these results are doubtful; see the notes after them.", "structure": {"cell": {"a": 12.055}, "sites": [["In", "4a", 0, 0, 0], ["In", "24g", 0.0007, 0.25, 0.25], ["Al", "4b", 0.5, 0.5, 0.5], ["As", "16e", 0.3804, 0.3804, 0.3804], ["As", "16e", 0.875, 0.875, 0.875]], "relaxed_in": "r²SCAN+rVV10", "starting_structure": "an ordered model of a disordered alloy, made by putting other elements into a structure from the Materials Project or the Crystallography Open Database and relaxing it with the learned potential PET-OMat"}, "values": {"binding_energy_from_the_valence_band_top_eV": 40.14, "binding_energy_shift_eV": -1.56, "initial_state_part_eV": -1.77, "screening_part_eV": 0.21, "binding_energy_from_the_valence_band_top_by_site_eV": {"As1": 40.2, "As2": 40.07}, "binding_energy_shift_by_site_eV": {"As1": -1.5, "As2": -1.63}, "initial_state_part_by_site_eV": {"As1": -1.73, "As2": -1.82}, "screening_part_by_site_eV": {"As1": 0.23, "As2": 0.2}, "counted_from": "the valence band's top", "reference_counted_from": "the Fermi level"}, "ground_state": {"method": "r²SCAN+rVV10", "program": "our DFT code", "energy_above_hull_meV_per_atom": 8, "magnetic_order": "none"}, "notes_on_the_results": {"notes": ["In the supercell of the reference, arsenic, the hole raises the Fermi level by 0.2 eV, so these energies may all be too low by up to that much.", "The remaining notes are on the crystal's structure and ground state.", "In r²SCAN+rVV10, a gap as narrow as this crystal's is often half the real one, or less."]}, "run_times": {"this_property": ["Our DFT code, r²SCAN DFPT permittivity and Born charges with their ground state (16 atoms, 4×4×4 k-mesh, 7×7×7 k-mesh for the density and further k-points of its own for the field's response): 75 s on 16 vCPUs (AMD EPYC).", "pydefect, image-charge correction: 2 s on 4 vCPUs (AMD EPYC).", "Its runs, timed or not, include those on its reference."]}}